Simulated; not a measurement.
{"formula": "KNO2", "space_group": "Cm", "property": "vacancy", "of": {"defect": "O vacancy", "charge": 0}, "method": {"name": "r²SCAN supercell, relaxed in a fixed cell", "program": "dft", "known_error": "In 25 pure metals the vacancy's energy was 0.3 eV from the measured one on average and up to 1.1 eV off, and O's in twelve oxides 0.8 eV and up to 1.9; no alloy or metallic compound was checked, and of magnetic compounds only two oxides, whose O vacancies were 0.3 and 0.9 eV too high."}, "notes": ["It is in a supercell of 60 atoms that repeats every 10.7 Å.", "In the compound the chemical potential of O is at most its element's, and wherever it is lower, the vacancy costs less by as much.", "Only the neutral defect was calculated, though in a crystal with a gap a charged one may cost less.", "The remaining notes are on the crystal's structure and ground state.", "The gap in r²SCAN is typically 20 to 30% too narrow, by our tests."], "caution": "Some of these results are doubtful; see the notes after them.", "structure": {"cell": {"a": 6.912, "b": 5.713, "c": 4.098, "beta": 116.6}, "sites": [["K", "2a", 0, 0, 0], ["N", "2a", 0.479, 0, 0.4173], ["O", "4b", 0.0757, 0.3143, 0.566]], "relaxed_in": "r²SCAN", "starting_structure": "a calculated one from the Materials Project"}, "values": {"formation_energy_with_its_atom_put_in_its_element_eV": 2.45, "the_same_with_no_atom_moved_eV": 2.62, "element_as": "O₂ molecules", "change_of_net_moment_muB": 2.0}, "ground_state": {"method": "r²SCAN", "program": "dft", "energy_above_hull_meV_per_atom": 16, "magnetic_order": "none"}, "notes_on_the_results": {"notes": ["Those differ slightly, which adds to the error of any difference between the runs, and can by itself fail a check.", "Relaxing moves the nearest atom, N, by 0.63 Å inwards. The distances that shorten by 0.4 Å or more, to under 3.6 Å, are 1 K–N from 3.68 to 3.00 Å and 1 K–O from 3.75 to 3.21 Å.", "The crystal's gap in r²SCAN is 2.99 eV, and the vacancy leaves 2.0 electrons in it, about 1.5 eV above the valence band.", "A learned potential (PET-OMat) gave DFT its first guess, and found no other low minimum by pushing the atoms around this vacancy. From the undistorted crystal, DFT reached the same energy."]}, "run_times": {"this_property": ["The learned potential PET-OMat, relaxations of a supercell with a vacancy (59 atoms, 1 defect position): 3.2 min on 16 vCPUs (AMD EPYC).", "r²SCAN relaxation in a fixed cell, 5 runs (9 k-points): from 25 s (60 atoms, 5 steps) to 42 s (59 atoms, spin-polarised, 5 steps) on 16 vCPUs (AMD EPYC), summing to 3.0 min.", "r²SCAN single point, 6 runs (59 atoms, spin-polarised): from 26 s (9 k-points) to 45 s (16 k-points) on 16 vCPUs (AMD EPYC), summing to 3.0 min.", "r²SCAN single point, 2 runs (4 atoms): 6 s (135 k-points) and 8 s (240 k-points) on 4 vCPUs (AMD EPYC).", "r²SCAN single point, 4 runs (59 atoms, 9 k-points, spin-polarised): 59 to 73 s each on 16 vCPUs (AMD EPYC), summing to 4.2 min.", "Together these used 3.6 vCPU-hours.", "Its runs, timed or not, include those on the perfect crystal, but not any shared ones behind its element's energy."]}}